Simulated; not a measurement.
{"formula": "Ag2CuPS4", "space_group": "I-4", "property": "point defect", "of": {"defect": "Ag vacancy", "site": ["Ag", "2c", 0, 0.5, 0.25]}, "method": {"name": "r²SCAN supercell at one k-point, searched from several starting structures in PBEsol, corrected for its size, and set against HSE06's band edges", "program": "VASP 6.6.1, with our DFT code for the band edges and the permittivity, and pydefect 0.10.1 for the correction"}, "notes": ["Only the nearest neighbours are listed, so longer bonds may be left out.", "The remaining notes are on the crystal's structure and ground state.", "r²SCAN puts Cu's and Ag's filled d levels too high, so such a compound's gap is typically 0.6 to 1.1 eV too narrow, and can close."], "values": {"host_band_gap_eV": 2.34, "stable_charges": [0, -1], "transition_levels": [{"charges": "0/-1", "above_valence_band_eV": 0.13, "below_conduction_band_eV": 2.21, "kind": "shallow acceptor"}], "formation_energy_with_fermi_level_at_valence_band_top_eV": {"+1": 0.99, "0": 0.6, "-1": 0.73}, "formation_energy_with_fermi_level_in_mid_gap_eV": -0.44, "growth_for_these_energies": {"favours_the_defect": "most", "chemical_potentials_from_elements_at_0_K_eV": {"Ag": -0.43}, "in_equilibrium_with": ["the phases into which the crystal would decompose, in its place", "solid AgCu₂PS₄ from the Materials Project", "solid Cu₂PS₄ from Alexandria"]}, "opposite_growth": {"chemical_potentials_from_elements_at_0_K_eV": {"Ag": 0.0}, "in_equilibrium_with": ["the phases into which the crystal would decompose, in its place", "elemental Ag"], "adds_to_formation_energy_eV": 0.43}}, "structure": {"cell": {"a": 5.645, "c": 10.004}, "sites": [["Ag", "2a", 0, 0, 0], ["Ag", "2c", 0, 0.5, 0.25], ["Cu", "2b", 0, 0, 0.5], ["P", "2d", 0, 0.5, 0.75], ["S", "8g", 0.1927, 0.27, 0.6307]], "relaxed_in": "r²SCAN", "starting_structure": "a calculated one from the Alexandria database"}, "ground_state": {"method": "r²SCAN", "program": "our DFT code", "energy_above_hull_meV_per_atom": 7, "magnetic_order": "none"}, "notes_on_the_results": {"notes": ["Charges from +1 to −1 were calculated, in a supercell of 48 atoms whose images lie 10.2 Å apart. There, at one mean-value k-point, away from Γ, VASP relaxed nine defect structures with PBEsol, and then, with r²SCAN, the best at each charge that the defect held. A relaxation stops, often at its first step in the second functional, once it is predicted to gain under 4 meV more in the first or 8 meV in the second, and that gain is counted. One that runs out of steps may have up to 50 meV left. The size correction (after Kumagai and Oba) uses a static permittivity taken as 9.2 to 10.2 by axis. In our DFT code's perturbation theory with r²SCAN a polar vibration is too near zero in frequency to fix the permittivity, and that vibration is taken as real and very soft. Of two sites it is on the one that is lowest at a charge of −1, by 0.21 eV in PBEsol. Its other charges were started only there, and on another site its levels may differ.", "Aligned by the mean electrostatic potential, HSE06's valence-band top lies 0.61 eV below r²SCAN's, and its conduction-band bottom 0.22 eV above r²SCAN's, whose gap is 1.51 eV with the supercell's settings. Unless it is said below, a deep level stays put while those edges move, so its depth changes by that edge's shift.", "The level (0/−1) is shallow: no deeper state of its hole was found by a search that began in PBEsol, and a hydrogen-like model with a calculated band mass of 0.92 free-electron masses binds it by roughly 0.13 eV. No positive state was found to be stable in the gap (though the crossing (+1/−1) lies only 0.13 eV inside the valence band).", "At a charge of −1, its 4 nearest S (at first 2.60 Å away) move about 0.1 Å inwards.", "At a charge of +1 it or the atoms near it can rearrange, but the best such structure that was found misses being stable by 0.39 eV where it comes nearest: one S atom nearby moves 1.2 Å towards the site, and then has 1 S at 2.03 Å and 1 P at 2.38 Å, while one other S atom moves 0.8 Å towards the site.", "These energies put the crystal 7 meV per atom above its competing phases of other formulas, which is within the functional's error, so it is taken as level with them, which narrows the chemical potentials' range or fixes them.", "With the Fermi level less than 1.61 eV below the conduction-band bottom its energy is below zero, so it would form until it had pushed the Fermi level back."], "on_the_method": {"known_error": "This sort of defect wasn't checked systematically, but donors' levels deeper than 0.1 eV were 0.4 eV from measured ones on average, and anion vacancies' 0.6 eV; formation energies were 0.5 eV off for Schottky and Frenkel pairs, nearly all in halides, and a like calculation of neutral oxygen vacancies was 0.8 eV off."}}, "run_times": {"this_property": ["Our DFT code, r²SCAN single point (8 atoms, 4×4×4 k-mesh): 7 s on 4 vCPUs (AMD EPYC).", "Our DFT code, HSE06 single point with band energies (8 atoms, 4×4×4 k-mesh, bands at 1 k-point): 34 s on 16 vCPUs (AMD EPYC).", "Our DFT code, r²SCAN single point with band energies (8 atoms, 5×5×5 k-mesh, bands at 4 k-points): 8 s on 4 vCPUs (AMD EPYC).", "Our DFT code, r²SCAN DFPT Γ-point phonons, permittivity and Born charges with their ground state (8 atoms, 5×5×5 k-mesh, further k-points of its own for the field's response): 31 s on 16 vCPUs (AMD EPYC).", "pydefect, finite-size charge corrections, 8 runs: 2 to 3 s each on 4 vCPUs (AMD EPYC), summing to 19 s.", "Its runs, timed or not, include those on the perfect crystal, and any on an element, but not those behind its hull of competing phases."]}}